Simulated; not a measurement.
{"material": "Pmc2₁ ScAlN₂(100) on P4/mmm TiAl(101)", "what": "A dielectric film's permittivity, and the inverse capacitance of its ideal interface, calculated in r²SCAN+rVV10", "check_against_measurements": "The interface capacitance from this method failed its check against measurements, so it is only an ideal, abrupt interface's and shouldn't be taken for a real device's. On six measured capacitors it did worse than guessing, being about 60 m²/F too low for two of amorphous Al₂O₃, for which sapphire stood in, and from 7 too low to 9 too high for the others. The permittivities were far better than guessing, but also missed the bars that were set beforehand: the static one through a few crystals with soft modes, and the electronic one narrowly.", "cell": {"method": "Both lattices are from r²SCAN+rVV10 in VASP, and the electrode is strained to fit the film. This is the pair's smallest fit, whose faces needn't be those that would grow. The learned potential PET-MAD, with D3's dispersion, relaxed 32 placings and chose the endings and how the two lie. r²SCAN+rVV10 in our DFT code then relaxed the stack to 0.01 eV/Å, within any symmetry that it nearly had, and with the electrode's last 3 Å held where that potential left it. The DFT runs have no spin. It wasn't searched for unstable modes, and nothing tests whether the two would react.", "film": {"bulk_lattice_lengths_A": [3.322, 5.916, 4.934], "atoms": 112, "thickness_between_outer_atoms_A": 22.0, "plane_at_the_interface_before_relaxing": "4 Al and 4 N"}, "electrode": {"bulk_lattice_lengths_A": [2.806, 2.806, 4.061], "atoms": 40, "thickness_between_outer_atoms_A": 9.3, "plane_at_the_interface_before_relaxing": "4 Ti and 4 Al", "strain_in_the_plane": "+4.3% and +1.0%"}, "shortest_distance_across": "2.08 Å, from the electrode's Ti to the film's N"}, "warnings": ["The film is one ordered cell that stands in for an alloy, and its face is named on that cell's axes."], "with_frozen_ions": {"method": "r²SCAN+rVV10, with electrons and then holes drawn in by a charged sheet over the film. The ions are frozen.", "program": "our DFT code", "no_value": "The gate changed the filling of the film's own levels by more than our limit, which is 2% of the added carriers, with both electrons and holes. That says nothing of a real stack's leakage, since this functional's gaps are too narrow and the levels may belong to the film's cut faces."}, "bulk_crystal": {"method": "The dielectric response of the film's bulk crystal in r²SCAN+rVV10, along the film's normal, at 0 K and in a fixed cell", "program": "our DFT code", "known_error": "Against measurements, the electronic value was 5% too high on average (41 crystals). The static one was a median of 5% off (43), but up to 60% too high where a mode is soft, and over three times too high in rutile.", "pressure_at_this_lattice_GPa": -0.7, "static_permittivity": 10.5, "electronic_permittivity": 5.41}, "structure": {"about": "As relaxed above. The first 112 atoms are the film's.", "cell_in_the_plane_A": [[0.0, 5.916], [-9.868, 0.0]], "symbols": "Sc Sc N N Al Al N N Sc Sc N N Al Al N N Sc Sc N N Al Al N N Sc Sc N N Al Al N N Sc Sc N N Al Al N N Sc Sc N N Al Al N N Sc Sc N N Al Al N N Sc Sc N N Al Al N N Sc Sc N N Al Al N N Sc Sc N N Al Al N N Sc Sc N N Al Al N N Sc Sc N N Al Al N N Sc Sc N N Al Al N N Sc Sc N N Al Al N N Ti Al Ti Al Ti Al Ti Al Ti Al Ti Al Ti Al Ti Al Ti Al Ti Al Ti Al Ti Al Ti Al Ti Al Ti Al Ti Al Ti Al Ti Al Ti Al Ti Al", "positions_A": "-0.27 4.67 38.65; -2.74 0.78 38.65; -3.12 4.72 38.50; -0.66 0.74 38.50; -2.66 3.69 36.97; -5.12 1.76 36.98; -0.77 3.56 37.02; -3.23 1.90 37.02; -0.27 4.65 35.34; -2.73 0.80 35.35; -3.04 4.59 35.29; -0.57 0.85 35.30; -2.63 3.66 33.66; -5.09 1.78 33.66; -0.74 3.56 33.67; -3.21 1.88 33.67; -0.25 4.64 32.01; -2.72 0.80 32.01; -3.03 4.59 31.99; -0.56 0.85 32.00; -2.62 3.66 30.35; -5.09 1.77 30.35; -0.74 3.55 30.34; -3.21 1.88 30.34; -0.25 4.64 28.69; -2.72 0.79 28.69; -3.03 4.59 28.68; -0.56 0.84 28.70; -2.62 3.65 27.03; -5.08 1.76 27.03; -0.74 3.54 27.03; -3.20 1.87 27.02; -0.25 4.63 25.37; -2.72 0.77 25.37; -3.03 4.57 25.37; -0.56 0.82 25.40; -2.63 3.63 23.72; -5.08 1.75 23.71; -0.74 3.53 23.71; -3.20 1.85 23.68; -0.25 4.61 22.06; -2.75 0.75 22.01; -3.06 4.55 22.08; -0.59 0.80 22.13; -2.66 3.62 20.45; -5.10 1.76 20.39; -0.77 3.49 20.42; -3.23 1.84 20.29; -0.31 4.53 18.72; -2.80 0.79 18.56; -3.12 4.63 18.89; -0.64 0.69 18.99; -2.70 3.78 17.31; -5.29 1.70 17.16; -0.94 3.26 17.19; -3.46 2.08 16.76; -5.21 4.67 38.65; -7.67 0.78 38.65; -8.06 4.72 38.50; -5.59 0.74 38.50; -7.59 3.69 36.97; -10.06 1.76 36.98; -5.70 3.56 37.02; -8.17 1.90 37.02; -5.20 4.65 35.34; -7.67 0.80 35.35; -7.97 4.59 35.29; -5.51 0.85 35.30; -7.56 3.66 33.66; -10.03 1.78 33.66; -5.68 3.56 33.67; -8.14 1.89 33.67; -5.18 4.64 32.01; -7.65 0.80 32.02; -7.96 4.59 31.99; -5.49 0.85 32.00; -7.55 3.66 30.35; -10.02 1.77 30.35; -5.67 3.55 30.34; -8.14 1.89 30.35; -5.18 4.63 28.68; -7.65 0.79 28.70; -7.96 4.59 28.68; -5.49 0.84 28.69; -7.55 3.65 27.03; -10.02 1.76 27.05; -5.67 3.54 27.02; -8.14 1.88 27.03; -5.18 4.62 25.35; -7.64 0.78 25.39; -7.95 4.58 25.36; -5.49 0.83 25.37; -7.55 3.63 23.72; -10.03 1.75 23.75; -5.67 3.53 23.68; -8.14 1.86 23.72; -5.20 4.61 22.00; -7.64 0.75 22.09; -7.95 4.55 22.05; -5.48 0.82 22.04; -7.56 3.58 20.43; -10.05 1.72 20.51; -5.67 3.54 20.28; -8.16 1.81 20.41; -5.28 4.62 18.52; -7.73 0.66 18.76; -8.01 4.47 18.80; -5.56 0.81 18.78; -7.78 3.53 17.20; -10.12 1.60 17.44; -5.93 3.48 16.69; -8.30 1.71 17.10; -2.11 1.06 6.11; -4.59 5.53 6.00; -3.85 3.99 8.34; -3.85 1.03 8.33; -3.10 5.41 10.63; -3.09 2.46 10.61; -2.36 0.95 12.93; -4.81 5.34 12.93; -4.15 3.73 15.20; -3.98 0.79 15.18; -4.58 2.54 6.11; -7.05 1.09 6.00; -6.32 5.46 8.34; -6.31 2.51 8.33; -5.56 0.97 10.60; -5.56 3.93 10.61; -4.77 2.40 12.87; -7.27 0.87 12.88; -6.49 5.22 15.23; -6.49 2.31 14.96; -7.05 4.02 6.11; -9.52 2.57 6.00; -8.79 1.03 8.34; -8.78 3.98 8.33; -8.03 2.45 10.61; -8.04 5.41 10.61; -7.27 3.88 12.87; -9.76 2.41 12.94; -8.84 0.92 15.25; -9.04 3.99 15.00; -9.52 5.50 6.11; -2.12 4.05 6.00; -1.39 2.51 8.34; -1.38 5.46 8.33; -0.63 3.94 10.62; -0.64 0.99 10.62; -9.78 5.40 12.88; -2.34 3.91 12.96; -1.62 2.38 15.30; -1.56 5.42 15.20"}, "run_times": ["structure search with the learned potential PET-MAD and D3 (152 atoms): 293 s on 16 vCPUs (AMD EPYC).", "r²SCAN+rVV10 relaxation of the stack in our DFT code (152 atoms): 449 s on 32 vCPUs (AMD EPYC).", "r²SCAN+rVV10 gating of the stack with frozen ions in our DFT code, 2 runs (152 atoms): 484 to 593 s each on 32 vCPUs (AMD EPYC).", "r²SCAN+rVV10 dielectric response of the bulk crystal in our DFT code (8 atoms): 21 s on 16 vCPUs (AMD EPYC)."]}